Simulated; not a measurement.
{"formula": "K3AcSb2O6", "space_group": "P-3m1", "property": "Mössbauer parameters", "of": {"nucleus": "121Sb"}, "method": {"name": "r²SCAN", "program": "dft", "known_error": "In our tests its isomer shifts missed 16 measured ones by 0.5 mm/s on average, and its quadrupole couplings missed 83 measured ones of various elements, three of them Sb's, by 10% in the median."}, "notes": ["The parameters are for atoms at rest. Velocities are for the γ ray of 37.13 keV. The coupling is eQVzz, for the ground level's tabulated quadrupole moment Q of −543 mb (Stone, IAEA, INDC(NDS)-0833, 2021).", "The isomer shift is against InSb, from the density at the nucleus by a straight line that is fitted to the measured shifts of 16 sites. In our tests that line put InSb itself at +0.47 mm/s, and not at zero. How well it ranks similar crystals hasn't been tested.", "Spin–orbit coupling is left out, which can move the gradients at and beside Sb. In our tests it moved some heavy elements' by next to nothing, and Bi's in Bi₂Se₃ by over half.", "The remaining notes are on the crystal's structure and ground state.", "The gap in r²SCAN is typically 20 to 30% too narrow, by our tests."], "structure": {"cell": {"a": 6.312, "c": 7.227}, "sites": [["K", "1a", 0, 0, 0], ["K", "2d", "1/3", "2/3", 0.3602], ["Ac", "1b", 0, 0, 0.5], ["Sb", "2d", "1/3", "2/3", 0.8383], ["O", "6i", 0.1797, 0.8203, 0.7053]], "relaxed_in": "r²SCAN", "starting_structure": "a calculated one from the Alexandria database"}, "values": {"sites": {"Sb": {"isomer_shift_mm_per_s": 0.52, "quadrupole_coupling_mm_per_s": 13.95, "Vzz_1e21_V_per_m2": -31.8, "asymmetry": 0, "Vzz_axis": "along c"}}}, "ground_state": {"method": "r²SCAN", "program": "dft", "energy_above_hull_meV_per_atom": 0, "magnetic_order": "none"}, "notes_on_the_results": {"notes": ["By Löwdin's projections, Sb's valence shell holds 1.51 s and 2.20 p electrons, of which the p orbital along the axis of Vzz holds 1.02 electrons, and the two across it 0.59 each on average. These counts move charge from anions to cations, so they compare only between sites with like neighbours, and to about 0.03 electron. In our tests such counts followed large changes of a gradient, but not always those of about 10%. In a few test crystals an s electron was worth about −19 mm/s of shift, and a p electron +1."]}, "run_times": {"this_property": ["r²SCAN single point with electric field gradients (12 atoms, 144 k-points): 27 s on 4 vCPUs (Intel Xeon).", "r²SCAN single point (12 atoms, 144 k-points): 31 s on 4 vCPUs (Intel Xeon).", "Together these used 3.9 vCPU-minutes."]}}